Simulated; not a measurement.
{"formula": "ZnIrSbO6", "space_group": "P4_2nm", "property": "electric field gradients and quadrupole couplings", "method": {"name": "r²SCAN", "program": "dft", "known_error": "These runs use the DFT code's usual PAW data, as the ground state did."}, "notes": ["The gradients are for atoms at rest. Vzz is the tensor's principal value of largest size. A coupling is the size of eQVzz/h, for the isotope's tabulated quadrupole moment Q (Stone, IAEA, INDC(NDS)-0833, 2021). A site's number counts its element's sites in the structure's order.", "Spin–orbit coupling is left out, which can move the gradients at and beside Ir and Sb. In our tests it moved some heavy elements' by next to nothing, and Bi's in Bi₂Se₃ by over half.", "The gradients are those of the magnetic state, whose order, uneven filling of the orbitals or slight distortion can give a site a gradient or an asymmetry that the structure's symmetry forbids. Where it makes a site's atoms differ, the largest is given. An NQR line leaves out the hyperfine field of that order, which would split it.", "The gradient at Ir depends on how its open d shell is filled, which spin–orbit coupling, left out here, can change. In our tests on four salts of Fe with nearly degenerate d orbitals, the splittings were mostly 1.6 to 3 times too large.", "The remaining notes are on the crystal's structure and ground state.", "The magnetic orders were compared without spin–orbit coupling, which is strong on Ir, and can change which is lowest.", "r²SCAN can choose the wrong magnetic order, or give one to a crystal that really has none."], "caution": "Some of these results are doubtful; see the notes after them.", "structure": {"cell": {"a": 4.602, "c": 9.385}, "sites": [["Zn", "2a", 0, 0, 0], ["Ir", "2a", 0, 0, 0.3345], ["Sb", "2a", 0, 0, 0.6676], ["O", "4c", 0.1888, 0.1888, 0.4966], ["O", "4c", 0.195, 0.195, 0.1711], ["O", "4c", 0.2034, 0.2034, 0.8286]], "relaxed_in": "r²SCAN", "starting_structure": "a calculated one from the Alexandria database"}, "values": {"sites": {"Zn": {"Vzz_1e21_V_per_m2": 2.82, "asymmetry": 0.56, "isotope": "67Zn", "quadrupole_coupling_size_MHz": 8.32, "highest_NQR_line_MHz": 2.37}, "Ir": {"Vzz_1e21_V_per_m2": 26.4, "asymmetry": 0.05, "Vzz_axis": "at right angles to c (towards a neighbouring O)", "isotope": "191Ir", "quadrupole_coupling_size_MHz": 522, "highest_NQR_line_MHz": 261}, "Sb": {"Vzz_1e21_V_per_m2": 7.79, "asymmetry": 0.38, "isotope": "121Sb", "quadrupole_coupling_size_MHz": 102, "highest_NQR_line_MHz": 29.9}, "O1": {"Vzz_1e21_V_per_m2": -8.91, "asymmetry": 0.88, "isotope": "17O", "quadrupole_coupling_size_MHz": 5.52, "highest_NQR_line_MHz": 1.49}, "O2": {"Vzz_1e21_V_per_m2": 10.1, "asymmetry": 0.79, "isotope": "17O", "quadrupole_coupling_size_MHz": 6.26, "highest_NQR_line_MHz": 1.72}, "O3": {"Vzz_1e21_V_per_m2": 9.83, "asymmetry": 0.97, "isotope": "17O", "quadrupole_coupling_size_MHz": 6.08, "highest_NQR_line_MHz": 1.62}}}, "ground_state": {"method": "r²SCAN", "program": "dft", "energy_above_hull_meV_per_atom": 34, "magnetic_order": "antiferromagnetic"}, "notes_on_the_results": {"notes": ["Among the atoms of Ir, Vzz lies along 2 different directions.", "By Löwdin's projections in the DFT code, Ir's d orbitals hold 6.72 electrons, and dxy + dx²−y² − (dxz + dyz)/2 − dz² is +0.46, with z along the axis of Vzz. These counts move charge from anions to cations, so they compare only between sites with like neighbours, and to about 0.03 electron. A positive imbalance makes Vzz more positive, but uneven p orbitals, which aren't counted, often outweigh it.", "The gradient at Ir is less sure than the known error says.", "Where the asymmetry is near 1, Vzz's sign and axis say little.", "The remaining notes are on the crystal's structure and ground state.", "Without a U, the gap in r²SCAN of a compound with moments on an open d shell can be several times too narrow.", "By the formula's charges, its Ir has four 5d electrons, and in an octahedron spin–orbit coupling usually leaves such an ion with no moment (J = 0). So the real crystal may well have no moments on Ir, and no order of them. In our tests K₂OsBr₆ and Ba₂YIrO₆ kept their moments even with the coupling, though both are really non-magnetic (Warzanowski et al., doi:10.1103/PhysRevB.108.125120, 2023; and Hammerath et al., arXiv:1707.06027, 2017)."]}, "run_times": {"this_property": ["r²SCAN single point with electric field gradients (36 atoms, 100 k-points, spin-polarised): 86 s on 4 vCPUs (Intel Xeon).", "r²SCAN single point (36 atoms, 100 k-points, spin-polarised): 38 s on 16 vCPUs (AMD EPYC).", "Together these used 16 vCPU-minutes."]}}